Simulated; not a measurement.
{"material": "amorphous Ge₁₆Te₈₄", "family": "selector and phase-change alloys", "design": {"base": "Te", "second": "Ge", "second_percent": 16, "third": null, "third_percent": 0, "fourth": null, "fourth_percent": 0}, "nominal_atomic_percent": {"Ge": 16.0, "Te": 84.0}, "method": "One cell of this glass, which learned potentials quenched from the melt and DFT then relaxed. One cell's values scatter about the glass's. The melts were cooled under a load, which was chosen to bring six trial glasses near their measured densities. So fast a quench leaves more disorder than a real glass has, and the composition may really crystallise or unmix. The cells were relaxed in r²SCAN+rVV10 at one k-point, without spin, first by VASP and then more tightly by our DFT code, which moved this cell's atoms by up to 0.65 Å. The density, the neighbours, the spectrum and HSE06's levels are our DFT code's, of the cells as it left them. The moduli, the formation energy and any dielectric constant are VASP's, of the cells as VASP had left them. A cell counts as relaxed if no force is over 0.15 eV/Å. A learned potential proposes how the ions follow a strain or a field, and directions in which it slides are pinned. That can leave one cell's modulus a fifth too high. The moduli are Voigt's averages, an upper bound. Neighbours are counted within 0.4 Å of the sum of their covalent radii but not across four-membered rings, and their means are over the atoms. The mean bond length averages each kind of bond's median. The formation energy is from the elements' crystals and molecules, whose runs had their own cutoff and k-meshes, with no correction. The electrons' responses are plain r²SCAN's. The spectrum is our DFT code's, of independent electrons on a 2×2×2 mesh, with the empty bands raised by HSE06's shift. Tauc's line is fitted where α is 100,000 to 400,000 per cm. The index is at 1550 nm, from that spectrum alone. The index leaves out the defects' absorption, below the Tauc gap or under 0.25 eV in r²SCAN. A nearly gapless cell's index can be a fifth from the others'. In plain r²SCAN this cell's gap is 0.32 eV at Γ, but 0.13 eV on the spectrum's mesh, so a gap at Γ overstates its band gap.", "check_against_measurements": {"summary": "Against measurements on chalcogenide films and glasses, this method's mean error, and its root-mean-square error in a change, were: density 3% low and 4% (32 cases, and 1 with no value); Young's modulus 14% low and 20% (32 cases); index 7% high and 11% (18 cases); dielectric constant κ 4% high and 24% (8 cases, and 2 with no value); Tauc gap 22% low and 29% (27 cases). Over amorphous materials of all sorts, they were 1% high and 2% for 50 bond lengths, and 1% high and 13% for 53 coordination numbers. Between like materials the Tauc gap did no better than predicting no change. There were too few cases to judge dielectric constant κ. No formation energy or thermal conductivity was compared. The check didn't have our DFT code's relaxation, spectra and levels, so the errors with those are untested.", "properties": {"density": {"bar": "met", "least_change_taken_as_resolved": "10%"}, "Young's modulus": {"bar": "missed, with an error in a change of 20%, against a bar of 13% and 44% for predicting no change", "least_change_taken_as_resolved": "22%"}, "refractive index": {"bar": "missed, with an error in a change of 11%, against a bar of 3.5% and 22% for predicting no change", "least_change_taken_as_resolved": "13%"}, "mean bond length": {"bar": "missed, with an error in a change of 2.7% among films, against a bar of 2% and 22% for predicting no change", "least_change_taken_as_resolved": "4%"}, "mean coordination number": {"bar": "missed, with an error in a change of 13% (15% among films), against a bar of 10% and 69% for predicting no change", "least_change_taken_as_resolved": "17%"}}, "failed": {"Tauc gap, between like materials": "an error in a change of 29%, against a bar of 9% and 24% for predicting no change"}}, "atoms_in_the_cell": {"Ge": 16, "Te": 84}, "density_g_per_cm3": 5.448, "youngs_modulus_gpa": null, "mean_coordination": 2.4, "mean_bond_length_angstrom": 2.728, "formation_energy_ev_per_atom": 0.098, "refractive_index": 4.537, "tauc_gap_ev": 0.517, "bulk_modulus_gpa": null, "shear_modulus_gpa": null, "hse06_gap_between_levels_at_gamma_ev": 0.502, "failures": ["It gave no response to a field. As VASP had left it, its gap in r²SCAN is under 0.25 eV, which is too narrow for a finite field."], "structure_from_the_learned_potential": {"cubic_cell_side_angstrom": 15.225, "positions_angstrom": {"Ge": [[11.836, 11.793, 6.844], [3.457, 10.49, 12.151], [12.059, 9.011, 4.627], [5.99, 3.86, 14.759], [11.343, 5.698, 14.17], [8.749, 11.488, 0.015], [8.751, 11.084, 4.476], [8.32, 4.219, 6.184], [7.544, 0.088, 8.843], [9.453, 6.357, 11.151], [9.774, 9.909, 9.735], [1.576, 4.12, 8.97], [1.522, 7.881, 3.106], [3.227, 7.024, 11.137], [11.926, 9.271, 12.744], [7.41, 0.324, 15.005]], "Te": [[5.433, 1.654, 0.802], [8.804, 6.8, 5.919], [14.02, 10.648, 11.696], [3.213, 12.517, 4.276], [1.918, 2.058, 1.693], [7.852, 0.928, 12.512], [2.61, 1.768, 4.478], [14.109, 2.408, 6.99], [4.924, 7.194, 13.167], [5.644, 10.262, 7.281], [7.876, 2.209, 3.148], [11.825, 3.72, 7.878], [5.874, 9.897, 13.001], [3.986, 4.975, 9.638], [14.797, 5.224, 10.201], [0.824, 6.77, 12.196], [1.692, 1.447, 9.223], [3.079, 11.238, 1.822], [11.351, 13.541, 10.287], [12.533, 13.603, 14.554], [11.588, 7.972, 10.433], [7.361, 12.901, 11.9], [4.323, 12.687, 7.73], [6.594, 6.888, 7.943], [1.291, 0.853, 13.648], [2.485, 6.433, 1.159], [9.163, 7.066, 13.775], [9.603, 1.633, 9.275], [7.067, 9.467, 0.783], [6.77, 0.142, 6.387], [0.472, 10.112, 2.262], [1.573, 11.828, 7.855], [6.498, 13.112, 15.096], [3.213, 13.004, 11.548], [4.652, 5.287, 2.993], [5.561, 1.006, 10.26], [6.229, 10.067, 4.638], [6.041, 3.564, 5.014], [14.055, 13.971, 10.949], [11.623, 14.27, 7.64], [14.735, 6.531, 4.012], [8.073, 3.93, 8.783], [3.012, 8.744, 5.015], [13.771, 10.703, 8.168], [1.311, 4.688, 6.412], [12.764, 6.302, 7.267], [8.075, 3.661, 13.209], [9.605, 11.292, 12.712], [11.218, 4.681, 1.317], [8.997, 13.944, 5.426], [11.949, 11.855, 4.281], [15.09, 11.187, 14.153], [14.559, 14.86, 0.708], [3.411, 6.628, 6.826], [11.423, 3.93, 12.213], [13.509, 2.293, 13.175], [10.016, 9.877, 7.034], [4.224, 1.8, 7.857], [6.653, 5.77, 1.22], [4.307, 14.992, 3.595], [12.835, 14.96, 4.237], [10.425, 13.653, 1.281], [10.021, 2.708, 4.97], [3.588, 4.476, 13.912], [14.372, 8.804, 6.057], [13.745, 2.427, 4.228], [13.35, 7.357, 13.985], [0.177, 13.728, 4.112], [7.732, 13.262, 3.004], [2.815, 2.579, 11.965], [3.323, 9.28, 9.843], [11.17, 10.318, 1.065], [13.007, 2.417, 1.013], [11.43, 6.192, 4.845], [2.015, 9.392, 14.068], [8.209, 12.823, 9.229], [13.982, 1.494, 10.435], [0.68, 14.186, 6.814], [0.356, 4.23, 1.242], [13.132, 8.294, 2.233], [9.266, 8.96, 2.6], [3.272, 14.111, 14.07], [7.624, 8.231, 10.158], [9.711, 1.119, 0.875]]}}, "structure_relaxed_by_dft": {"cubic_cell_side_angstrom": 15.356, "positions_angstrom": {"Ge": [[11.764, 11.598, 7.15], [3.764, 10.792, 12.131], [12.701, 8.797, 4.536], [5.997, 3.961, 14.89], [11.554, 5.537, 14.224], [8.77, 11.822, 0.185], [8.682, 11.191, 4.793], [8.398, 4.337, 6.269], [7.602, 0.171, 9.054], [9.874, 6.392, 11.336], [9.506, 9.994, 10.321], [1.645, 4.337, 8.897], [1.486, 8.127, 2.944], [3.349, 7.206, 11.203], [12.119, 9.413, 13.295], [7.337, 0.363, 15.25]], "Te": [[5.492, 1.826, 0.999], [9.05, 6.889, 6.204], [14.223, 10.523, 11.92], [3.052, 12.656, 4.343], [1.81, 1.863, 1.385], [7.818, 0.982, 12.754], [2.505, 1.816, 4.147], [14.865, 2.448, 6.348], [4.933, 7.467, 13.304], [5.581, 10.512, 7.433], [7.766, 2.248, 3.332], [12.794, 3.518, 7.956], [6.154, 9.992, 12.826], [4.037, 5.237, 9.561], [15.007, 5.394, 10.253], [1.034, 6.704, 12.276], [1.723, 1.65, 9.058], [2.96, 11.49, 1.813], [11.298, 13.437, 10.493], [12.356, 13.654, 14.768], [11.678, 8.378, 10.776], [7.229, 13.035, 12.293], [4.284, 12.959, 7.709], [6.702, 7.075, 7.939], [1.372, 0.83, 13.429], [2.488, 6.653, 1.063], [9.387, 6.985, 13.932], [9.703, 1.713, 9.305], [7.326, 9.58, 0.703], [6.732, 0.009, 6.606], [0.43, 10.266, 1.882], [1.58, 12.077, 8.08], [6.447, 13.269, 0.115], [3.948, 13.378, 11.522], [4.404, 5.49, 2.772], [5.599, 1.284, 10.307], [6.075, 10.017, 4.807], [6.102, 3.859, 5.102], [14.061, 13.716, 11.075], [11.593, 14.128, 7.821], [14.924, 6.581, 3.83], [8.238, 3.989, 8.886], [3.045, 9.08, 4.869], [13.91, 10.638, 8.251], [1.544, 5.0, 6.318], [13.139, 6.17, 7.423], [8.19, 3.669, 13.467], [9.78, 11.961, 13.146], [11.504, 4.392, 1.158], [9.032, 14.023, 5.627], [11.658, 11.399, 4.539], [0.439, 11.908, 13.707], [14.661, 14.723, 0.595], [3.433, 7.092, 6.92], [11.494, 3.958, 12.039], [13.404, 1.959, 12.802], [9.763, 10.041, 7.618], [4.376, 1.958, 7.839], [6.609, 5.907, 1.202], [4.254, 15.105, 3.767], [12.687, 14.847, 4.436], [10.356, 13.65, 1.586], [10.017, 2.748, 5.027], [3.6, 4.553, 13.971], [14.782, 8.958, 6.158], [13.619, 2.063, 3.889], [13.549, 7.233, 14.197], [15.253, 13.709, 4.317], [7.692, 13.315, 3.249], [2.821, 2.743, 11.98], [3.207, 9.479, 9.927], [11.198, 10.316, 1.146], [13.022, 1.83, 0.675], [11.686, 6.257, 5.008], [2.307, 9.928, 14.134], [8.099, 13.017, 9.628], [14.063, 1.064, 10.211], [0.564, 14.355, 6.954], [15.129, 3.671, 1.101], [13.214, 8.166, 1.983], [9.201, 9.044, 2.696], [3.495, 14.477, 14.025], [7.706, 7.826, 10.429], [9.591, 1.02, 1.157]]}}, "structure_as_vasp_had_left_it": {"cubic_cell_side_angstrom": 15.335, "positions_angstrom": {"Ge": [[11.871, 11.792, 7.015], [3.748, 10.747, 12.124], [12.288, 8.905, 4.764], [5.98, 3.963, 14.867], [11.583, 5.57, 14.215], [8.852, 11.761, 0.125], [8.823, 11.188, 4.71], [8.269, 4.306, 6.295], [7.561, 0.192, 9.036], [9.89, 6.347, 11.269], [9.841, 9.906, 9.948], [1.605, 4.28, 8.957], [1.45, 8.055, 2.989], [3.357, 7.165, 11.182], [12.079, 9.348, 13.197], [7.319, 0.367, 15.21]], "Te": [[5.485, 1.83, 1.013], [8.801, 6.891, 6.013], [14.235, 10.52, 11.898], [3.004, 12.578, 4.331], [1.8, 1.837, 1.414], [7.79, 0.985, 12.712], [2.553, 1.773, 4.181], [14.842, 2.434, 6.461], [4.99, 7.416, 13.259], [5.649, 10.549, 7.459], [7.718, 2.246, 3.313], [12.802, 3.489, 8.15], [6.16, 9.974, 12.812], [4.024, 5.155, 9.568], [14.974, 5.437, 10.263], [1.044, 6.723, 12.295], [1.637, 1.571, 9.128], [2.935, 11.363, 1.815], [11.308, 13.463, 10.504], [12.369, 13.583, 14.726], [11.849, 8.203, 10.685], [7.207, 13.03, 12.285], [4.29, 12.956, 7.706], [6.542, 7.095, 7.963], [1.355, 0.786, 13.473], [2.356, 6.526, 1.074], [9.428, 7.015, 13.863], [9.62, 1.793, 9.325], [7.35, 9.581, 0.669], [6.701, 0.005, 6.581], [0.348, 10.176, 1.936], [1.553, 11.99, 8.006], [6.473, 13.232, 0.085], [3.888, 13.335, 11.509], [4.332, 5.393, 2.756], [5.528, 1.246, 10.298], [6.246, 10.153, 4.841], [6.0, 3.781, 5.096], [14.089, 13.633, 11.087], [11.521, 14.252, 7.846], [14.816, 6.59, 3.941], [8.093, 4.049, 8.913], [3.097, 8.966, 4.825], [13.92, 10.738, 8.23], [1.51, 4.904, 6.354], [12.955, 6.111, 7.36], [8.183, 3.673, 13.457], [9.726, 11.794, 13.006], [11.46, 4.437, 1.185], [9.006, 13.992, 5.62], [11.839, 11.717, 4.407], [0.419, 11.831, 13.799], [14.616, 14.711, 0.615], [3.456, 7.019, 6.915], [11.492, 3.89, 12.1], [13.421, 1.919, 12.861], [10.2, 9.765, 7.228], [4.309, 1.907, 7.829], [6.552, 5.903, 1.232], [4.252, 15.013, 3.71], [12.711, 15.0, 4.383], [10.341, 13.717, 1.537], [9.904, 2.676, 5.143], [3.589, 4.563, 13.927], [14.593, 8.948, 6.13], [13.643, 2.273, 3.975], [13.565, 7.276, 14.24], [15.278, 13.812, 4.238], [7.71, 13.326, 3.195], [2.783, 2.702, 11.978], [3.248, 9.441, 9.898], [11.233, 10.448, 1.108], [13.007, 1.944, 0.731], [11.437, 6.152, 5.011], [2.308, 9.841, 14.131], [8.161, 13.046, 9.625], [14.058, 1.059, 10.241], [0.533, 14.3, 6.944], [15.201, 3.737, 1.056], [13.129, 8.177, 2.25], [9.283, 9.082, 2.668], [3.493, 14.412, 14.043], [7.881, 7.983, 10.317], [9.588, 1.088, 1.085]]}}, "notes_on_the_results": {"why_null": "Values of youngs_modulus_gpa, bulk_modulus_gpa and shear_modulus_gpa that aren't known to be sound are left out."}, "run_times": ["melt and quench on a learned NEP in LAMMPS, and an anneal on PET-MAD-S 1.6, 6 runs (100 atoms): 954 to 1,397 s each on 4 vCPUs (AMD EPYC).", "r²SCAN+rVV10 relaxation in our DFT code, 6 runs (100 atoms): 109 to 358 s each on 8 vCPUs (AMD EPYC, Intel Xeon).", "r²SCAN optical spectrum and HSE06 levels in our DFT code, 6 runs (100 atoms): 144 to 311 s each on 16 vCPUs (AMD EPYC, Intel Xeon)."]}